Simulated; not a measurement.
{"formula": "CsK2Au3As2", "space_group": "R-3m", "property": "electric field gradients and quadrupole couplings", "method": {"name": "r²SCAN+rVV10", "program": "dft", "known_error": "These runs use's own PAW data, which differ from the ground state's."}, "notes": ["The gradients are for atoms at rest. Vzz is the tensor's principal value of largest size. A coupling is the size of eQVzz/h, for the isotope's tabulated quadrupole moment Q (Stone, IAEA, INDC(NDS)-0833, 2021).", "Spin–orbit coupling is left out, which can move the gradients at and beside Au. In our tests it moved some heavy elements' by next to nothing, and Bi's in Bi₂Se₃ by over half.", "The remaining notes are on the crystal's structure and ground state.", "The gap in r²SCAN+rVV10 is typically 20 to 30% too narrow, by our tests.", "With spin–orbit coupling a gap in r²SCAN+rVV10 is usually too narrow, so it needn't be nearer the real one than the gap without."], "structure": {"cell": {"a": 6.143, "c": 20.599}, "sites": [["Cs", "3a", 0, 0, 0], ["K", "6c", 0, 0, 0.4154], ["Au", "9d", 0.5, 0, 0.5], ["As", "6c", 0, 0, 0.2528]], "relaxed_in": "r²SCAN+rVV10", "starting_structure": "a calculated one, made by putting other elements into a structure from the Materials Project or the Crystallography Open Database and relaxing it with the learned potential PET-OMat"}, "values": {"sites": {"Cs": {"Vzz_1e21_V_per_m2": -6.22, "asymmetry": 0.0, "isotope": "133Cs", "quadrupole_coupling_size_MHz": 0.516, "highest_NQR_line_MHz": 0.11}, "K": {"Vzz_1e21_V_per_m2": 0.79, "asymmetry": 0.0, "isotope": "39K", "quadrupole_coupling_size_MHz": 1.15, "highest_NQR_line_MHz": 0.576}, "Au": {"Vzz_1e21_V_per_m2": -45.3, "asymmetry": 0.09, "Vzz_axis": "towards a neighbouring As", "isotope": "197Au", "quadrupole_coupling_size_MHz": 599, "highest_NQR_line_MHz": 300}, "As": {"Vzz_1e21_V_per_m2": 0.91, "asymmetry": 0.0, "isotope": "75As", "quadrupole_coupling_size_MHz": 6.85, "highest_NQR_line_MHz": 3.43}}}, "ground_state": {"method": "r²SCAN+rVV10", "program": "dft", "energy_above_hull_meV_per_atom": 0, "magnetic_order": "none"}, "notes_on_the_results": {"notes": ["Among the atoms of Au, Vzz lies along 3 different directions.", "By Löwdin's projections in the DFT code, Au's d orbitals hold 9.73 electrons, and dxy + dx²−y² − (dxz + dyz)/2 − dz² is +0.16, with z along the axis of Vzz. These counts move charge from anions to cations, so they compare only between sites with like neighbours, and to about 0.03 electron. A positive imbalance makes Vzz more positive, but uneven p orbitals, which aren't counted, often outweigh it.", "The gradient at Au is less sure than the known error says. Those of linear gold(I) were 11 to 38% too small, and those of square-planar gold(III) up to 1.9 mm/s off, most of all where the measured one is near zero."]}, "run_times": {"this_property": ["r²SCAN+rVV10 single point with electric field gradients (8 atoms, 196 k-points): 12 s on 4 vCPUs (Intel Xeon).", "r²SCAN+rVV10 single point (8 atoms, 196 k-points): 39 s on 4 vCPUs (Intel Xeon).", "Together these used 3.4 vCPU-minutes."]}}